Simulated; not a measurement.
{"formula": "BaYCuFeO5", "space_group": "P4mm", "property": "Bader charges", "method": {"name": "r²SCAN+U (U = 2.5 eV on Fe), with Bader's analysis of the density", "program": "our DFT code", "known_error": "In our tests on over 100 crystals, our DFT code's and VASP's mean charges of an element differed by 0.01 e in the median, and by about 0.3 e at most, in perchlorates, where our DFT code's match a calculation with all the electrons."}, "notes": ["Sites are numbered by element in the order of the structure's list, and are given only where an element's atoms differ by 0.05 e or more.", "A Bader charge is not an oxidation state: in a salt it's usually smaller, and in an alloy it also counts how the atoms share the space.", "Our own script averages the atoms' charges, and gives any maximum of the density on a bond between two like atoms of a non-metal or metalloid to those atoms.", "The remaining notes are on the crystal's structure and ground state.", "r²SCAN+U can choose the wrong magnetic order, or give one to a crystal that really has none."], "caution": "The crystal's structure or ground state is in some doubt; see the notes after the results.", "values": {"mean_charges_e": {"Ba": 1.57, "Y": 2.25, "Cu": 1.09, "Fe": 1.79, "O": -1.34}, "charges_of_unlike_sites_e": {"O1": -1.33, "O2": -1.3, "O3": -1.38}, "mean_basin_volumes_Å3": {"Ba": 22.2, "Y": 11.9, "Cu": 9.9, "Fe": 8.5, "O": 12.7}}, "structure": {"cell": {"a": 3.859, "c": 7.781}, "sites": [["Ba", "1a", 0, 0, 0], ["Y", "1a", 0, 0, 0.4673], ["Cu", "1b", 0.5, 0.5, 0.2576], ["Fe", "1b", 0.5, 0.5, 0.711], ["O", "1b", 0.5, 0.5, 0.9489], ["O", "2c", 0.5, 0, 0.2803], ["O", "2c", 0.5, 0, 0.6439]], "relaxed_in": "r²SCAN+U (U = 2.5 eV on Fe)", "starting_structure": "a calculated one from the Materials Project"}, "ground_state": {"method": "r²SCAN+U", "program": "our DFT code", "energy_above_hull_meV_per_atom": 0, "magnetic_order": "antiferromagnetic"}, "notes_on_the_results": {"notes": ["The remaining notes are on the crystal's structure and ground state.", "The crystal has moments on Cu, which has no U, and in our tests on such compounds the gap in r²SCAN+U was typically a third of HSE06's."]}, "run_times": {"this_property": ["Our DFT code, r²SCAN+U single point with Bader charges (18 atoms, 200 k-points, spin-polarised): 21 s on 16 vCPUs (AMD EPYC)."]}}